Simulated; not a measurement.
{"step": "CCO* → C2* + O*", "face": "Mo(321)", "about": "Part of a network of reactions for the thermal atomic layer deposition of Mo on itself. The slab was cut from the crystal at rev-vdW-DF2's lattice (a = 3.149 Å), and is 8.2 Å thick, with its lowest 45% of atoms held. It has narrow (110) terraces, between close-packed steps. In rev-vdW-DF2's tests of this slab with Cl, CO and an adatom, a finer k-mesh than the energies' moved an energy of adsorption by up to 0.02 eV (0.9%), a wider cell (where the site was the same) by 0.010 eV (0.5%), and more held layers by 0.007 eV (0.4%), where the percentages are of those energies' mean size.", "method": "Plane-wave PAW DFT in our DFT code. rev-vdW-DF2 made the structures and vibrations, from starts that learned potentials proposed, and r²SCAN+rVV10, optB88-vdW and RPBE are single points on those structures. optB88-vdW is close kin to rev-vdW-DF2, so their agreement shows little, and RPBE has no dispersion, so it binds large fragments too weakly. A star marks what is adsorbed. Each fragment is alone in its cell on a clean face, where a film that grows is crowded and rough. Energies are electronic, with no zero-point energy unless they say so. The slab is Mo66, with its lowest 30 atoms held, in a cell of 1.11 nm² by 22.5 Å, with a dipole correction. Its k-mesh is 2×2 shifted for structures and 3×3 for energies, which are extrapolated from a Gaussian smearing of 0.2 eV. Each energy had a search for lower electronic states. rev-vdW-DF2's also tested for a magnet, and the other methods have spin only where it found one. Wavenumbers are with the slab held still, so by the reduced mass the stretch of a bond to one of its atoms is too low, by up to about half where that atom is much the lighter. Reactants and products are each at their lowest found, and apart, from runs that aren't among those timed here. Atoms count as bonded within 1.22 times the sum of their covalent radii plus 0.1 Å, and hollows of different stacking aren't told apart.", "search": "The learned potential PET-MAD began 18 scans and 40 guesses with the bonds half made, and refined the lowest, which it also tried at 24 other places. Another learned potential climbed from 32 copies of the lowest tops. DFT tried 3 of the lowest paths, and a lower one may exist. Moves between sites and conformers are taken to be faster than the step. One calculator jumped between all these structures, which is the likely cause of any warning on its trajectory's energy.", "known_errors": ["Against 15 barriers of small molecules on Ru, Rh, Ir and NiAl, derived from measurements (three are those of functionals that match molecular beams, one of them RPBE), the mean absolute error was 0.41 eV (46% of the mean size) in rev-vdW-DF2, 0.50 (55%) in r²SCAN+rVV10, 0.35 (39%) in optB88-vdW and 0.16 (18%) in RPBE. On average rev-vdW-DF2 put the 7 from the gas 0.56 eV (77%) too low, the 5 splittings on the surface 0.29 eV (31%) too low and the 3 recombinations 0.28 eV (22%) too high. In rev-vdW-DF2, 29 differences between them of over 0.2 eV (0.87 on average) were 58% off, and 86% had the right sign. So rev-vdW-DF2 missed our pass mark (0.2 eV and 25%, with differences under 50% off and 85% right in sign). RPBE met it. Trends between faces are barely tested. No measured case had a halogen, a precursor or a large ligand, or was on Mo or a silicide.", "No measured case had B, Si, P, a bare cluster or a C–C scission, and the error in an energy of formation grows with each atom.", "A random 162 steps were searched again on PET-MAD alone, about three times as hard and from another seed. In rev-vdW-DF2 its top was over 0.1 eV lower (about 14% of a typical barrier) in 24, and that much higher in 11. Only 10 of the lower ones were converged saddles that lead to the products, and those were at most 0.5 eV lower.", "As a test of the program alone, VASP made r²SCAN+rVV10 single points on the same structures for 1099 steps of smaller fragments without spin. Its barriers differed from our DFT code's by a mean 0.004 eV (0.6% of their mean size), and by at most 0.03."], "outcome": "The top is a saddle that was converged on DFT's forces, with a negative curvature along its mode. DFT relaxations from its two sides gave the structures before and after it. Those could stop at 0.05 eV/Å, so either may be a shelf and no true minimum.", "top_above_the_reactants_eV": {"rev-vdW-DF2": 0.27, "r²SCAN+rVV10": 0.3, "optB88-vdW": 0.26, "RPBE": 0.29, "range": "0.04 eV, 14% of their mean size (0.04 eV without RPBE)"}, "reaction_energy_eV": {"rev-vdW-DF2": -1.62, "r²SCAN+rVV10": -1.78, "optB88-vdW": -1.64, "RPBE": -1.56, "range": "0.22 eV, 13% of their mean size (0.16 eV without RPBE)", "signs": "agree"}, "rates": {"about": "By transition-state theory, at kT/h over the highest in free energy of the top and the two sides, with no tunnelling, diffusion or count of equivalent paths. Where two fragments meet, a constant is per site, and is to be multiplied by both coverages. The adsorbate's atoms vibrate harmonically on a rigid slab, with imaginary modes and those under 50 cm⁻¹ raised to that, which understates the entropy of what is loosely bound.", "°C": [200, 300, 400], "forward": {"rev-vdW-DF2_zero_point_change_to_the_top_eV": -0.04, "rev-vdW-DF2_prefactor_over_the_top_at_300_°C_per_s": "6.2e+12", "log10_rate_constant_per_s": {"rev-vdW-DF2": [10.2, 10.7, 11.1], "r²SCAN+rVV10": [10.0, 10.5, 10.9], "optB88-vdW": [10.4, 10.8, 11.1], "RPBE": [10.0, 10.5, 10.9], "range": [0.4, 0.3, 0.2], "range_without_RPBE": [0.4, 0.3, 0.2]}}, "backward": {"rev-vdW-DF2_zero_point_change_to_the_top_eV": -0.01, "rev-vdW-DF2_prefactor_over_the_top_at_300_°C_per_s": "5.8e+12", "log10_rate_constant_per_s": {"rev-vdW-DF2": [-7.3, -3.7, -1.3], "r²SCAN+rVV10": [-9.2, -5.4, -2.7], "optB88-vdW": [-7.4, -3.8, -1.3], "RPBE": [-6.9, -3.4, -1.0], "range": [2.3, 2.0, 1.7], "range_without_RPBE": [1.9, 1.7, 1.4]}}}, "in_rev-vdW-DF2": {"apart": {"CCO*": "C to 3 Mo (×2); O to 2 Mo", "C2*": "C to 4 Mo; C to 3 Mo", "O*": "O to 3 Mo"}, "along_the_path": {"before": {"eV_against_the_top_on_the_structures_mesh": -0.28, "parting_C2–O3_Å": 1.37, "bonded": "C to 3 Mo (×2); O to 2 Mo"}, "top": {"eV_against_the_top_on_the_structures_mesh": 0.0, "parting_C2–O3_Å": 1.71, "bonded": "C to 3 Mo (×2); O to 2 Mo"}, "after": {"eV_against_the_top_on_the_structures_mesh": -1.63, "parting_C2–O3_Å": 2.83, "bonded": "C to 3 Mo; C to 4 Mo; O to 2 Mo"}}, "at_the_top": {"bonds_to_the_slab_Å": {"C1–Mo(s)": [2.1, 2.15, 2.21], "C2–Mo(s)": [2.08, 2.22, 2.68], "O3–Mo(s)": [1.96, 2.19]}, "own_bonds_Å": {"C1–C2": 1.37, "C2–O3": 1.71}, "bader_charge_e": -1.99, "bader_charges_e": {"C1": -0.73, "C2": -0.37, "O3": -0.89}, "work_function_eV": {"clean": 4.45, "with_it": 4.74}, "d_band_centre_of_the_bonded_atoms_when_clean_eV": -0.2, "largest_move_of_a_slab_atom_Å": 0.16, "wavenumbers_cm-1": "521i 203 268 355 416 439 534 612 1302", "structure_Å": "C1 0.00 0.00 0.35; C2 -0.39 -1.30 0.51; O3 -1.76 -1.71 1.44; Mo(s) -1.09 -0.61 -1.48; Mo(s) -0.13 1.86 -0.61; Mo(s) 1.87 -0.06 -0.70; Mo(s) 0.97 -2.53 -1.45; Mo(s) -1.03 -3.23 0.04; Mo(s) -3.17 -1.37 0.13"}}, "run_times": ["a search for a fragment's poses with the learned potential PET-MAD (69 atoms): 421 s on 16 vCPUs (Intel Xeon).", "a search for a step's saddles with the learned potential PET-MAD (69 atoms): 412 s on 16 vCPUs (Intel Xeon).", "rev-vdW-DF2 search for a saddle and its ends in our DFT code, with the learned potential PET-MAD choosing the steps, 2 runs (69 atoms): 658 to 713 s each on 16 vCPUs (Intel Xeon).", "rev-vdW-DF2 relaxation of a slab in our DFT code (66 atoms): 29 s on 16 vCPUs (AMD EPYC).", "rev-vdW-DF2 single point on a slab in our DFT code, with a search for lower electronic states, 3 runs (66 to 69 atoms): 15 to 1,156 s each on 16 vCPUs (AMD EPYC, Intel Xeon).", "r²SCAN+rVV10 single point on a slab in our DFT code, with a search for lower electronic states, 2 runs (66 to 69 atoms): 109 to 188 s each on 16 vCPUs (AMD EPYC, Intel Xeon).", "optB88-vdW single point on a slab in our DFT code, with a search for lower electronic states, 2 runs (66 to 69 atoms): 31 to 54 s each on 16 vCPUs (AMD EPYC).", "RPBE single point on a slab in our DFT code, with a search for lower electronic states, 2 runs (66 to 69 atoms): 29 to 42 s each on 16 vCPUs (AMD EPYC).", "searches for saddles and their ends with a learned potential, and not DFT (69 atoms): 6 s on one shared H100.", "rev-vdW-DF2 force constants of an adsorbate by finite differences in our DFT code (69 atoms): 304 s on 16 vCPUs (Intel Xeon)."]}